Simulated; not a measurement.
{"formula": "C11H6Li2N6O", "space_group": "Ima2", "property": "orbital make-up of the electronic states", "method": {"name": "r²SCAN+rVV10, with Löwdin's projections of the states", "program": "our DFT code", "known_error": "In our tests on 61 crystals, our DFT code and VASP agreed within 0.05 eV on a centre and 1 point on a share nine times in ten, but another choice of orbitals often changes a share by 10 to 60% of itself, and typically moves a centre by 0.1 eV, or by 0.3 for an early metal's d and 0.7 for a metal's p."}, "notes": ["Our DFT code projects the states on free atoms' orbitals, made orthogonal by Löwdin's method, and our own script averages over energy, so counts and shares are approximate.", "A shell's centre is the mean energy of the middle 80% of its filled states, over all its element's atoms, and its marks are the means around their 10% and 90% points. Its count includes its share of the bonds, so a formally empty shell has one too.", "What a shell has below the lowest energy that is counted, as in the 2s bands of N, O and F, is left out, so its count can be short.", "Energies are from the valence-band top, and states are counted down to −12 eV. A shell may have gaps between its marks, so its centre is a mean and needn't be a level. Weight in a distant band can pull a mark far out, and the centre too.", "The shares of the highest filled and the lowest empty state are means over any states that are degenerate with them. Those within 0.3 eV can differ, since a flatter band nearby can outweigh that state.", "The rest of the states lies in shells that aren't named, such as most elements' outer s, or in no orbital, as between the atoms. Most metals' empty p shells aren't projected on, so their neighbours' counts and shares take in part of that weight.", "The remaining notes are on the crystal's structure and ground state.", "The gap in r²SCAN+rVV10 is typically 20 to 30% too narrow, by our tests."], "structure": {"cell": {"a": 7.938, "b": 11.326, "c": 14.631}, "sites": [["Li", "4b", 0.25, 0.1838, 0], ["Li", "4b", 0.25, 0.2161, 0.3062], ["C", "4b", 0.25, 0.0291, 0.8247], ["C", "4b", 0.25, 0.0209, 0.7225], ["C", "4b", 0.25, 0.5244, 0.9147], ["C", "4b", 0.25, 0.5353, 0.63], ["C", "4b", 0.25, 0.5847, 0.3754], ["C", "4b", 0.25, 0.6364, 0.6845], ["C", "4b", 0.25, 0.6293, 0.9653], ["C", "8c", 0.0977, 0.6827, 0.7156], ["C", "8c", 0.097, 0.6834, 0.9873], ["O", "4b", 0.25, 0.1244, 0.8652], ["N", "4b", 0.25, 0.0483, 0.0844], ["N", "4b", 0.25, 0.0624, 0.3727], ["N", "8c", 0.0292, 0.221, 0.2415], ["N", "8c", 0.0309, 0.2283, 0.5036], ["H", "4b", 0.25, 0.1066, 0.6893], ["H", "4b", 0.25, 0.5705, 0.4488], ["H", "8c", 0.14, 0.6368, 0.3551], ["H", "8c", 0.1407, 0.5308, 0.2007]], "relaxed_in": "r²SCAN+rVV10", "starting_structure": "a calculated one from the Materials Cloud three-dimensional crystals database, as copied in the data set Massive Atomic Diversity"}, "values": {"filled_shells": {"C 2p": {"electrons_per_atom": 2.6, "centre_eV": -5.35, "lower_mark_eV": -9.9, "upper_mark_eV": -2.2}, "O 2p": {"electrons_per_atom": 4.6, "centre_eV": -4.56, "lower_mark_eV": -8.1, "upper_mark_eV": -1.6}, "N 2p": {"electrons_per_atom": 3.6, "centre_eV": -3.74, "lower_mark_eV": -5.0, "upper_mark_eV": -1.4}, "H 1s": {"electrons_per_atom": 0.6, "centre_eV": -5.24, "lower_mark_eV": -7.7, "upper_mark_eV": -3.8}}, "shares_within_0.3_eV_of_the_valence_band_top_percent": {"N 2p": 58, "C 2p": 41, "the rest": 1}, "shares_within_0.3_eV_of_the_conduction_band_bottom_percent": {"C 2p": 56, "O 2p": 25, "H 1s": 15, "the rest": 4}, "shares_of_the_highest_filled_state_percent": {"N 2p": 58, "C 2p": 40, "the rest": 1}, "shares_of_the_lowest_empty_state_percent": {"C 2p": 55, "O 2p": 25, "H 1s": 15, "the rest": 5}}, "ground_state": {"method": "r²SCAN+rVV10", "program": "our DFT code", "energy_above_hull_meV_per_atom": 317, "magnetic_order": "none"}, "run_times": {"this_property": ["Our DFT code, r²SCAN+rVV10 single point with density of states (52 atoms, 4×4×4 k-mesh, 9×9×9 k-mesh for the density of states): 4.2 min on 16 vCPUs (AMD EPYC)."]}}